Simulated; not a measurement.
{"formula": "Tl2MnZr2Te6", "space_group": "C2/m", "property": "magnetic ordering temperature, exchange couplings and magnons", "method": {"name": "r²SCAN+rVV10 fit to collinear orders' energies, with a classical Monte Carlo", "program": "The DFT code and UppASD 6.0.2", "known_error": "On insulators in our tests, it came within a quarter of the measured ordering temperature for 8 of 17, and was mostly too high."}, "notes": ["These values belong to the calculated collinear order, which may well not be the real one, and another order would have others.", "The couplings are from the energies of collinear orders, with the relaxed crystal held. 10 runs were made, in cells of up to 22 atoms. The k-meshes have 24 to 32 points.", "The Curie–Weiss temperature is much rougher than an ordering temperature, and can have the wrong sign where couplings compete.", "With the same couplings, quantum spins S would have mean-field and Curie–Weiss temperatures (S + 1)/S times as large as these classical ones.", "For Cr, Mn, Fe and Ni, r²SCAN's couplings are about 1.2 to 2.2 times too strong (judging by Alaei et al., arXiv:2504.15764). Classical spins order too low, which partly hides that in the temperature.", "The values leave out spin–orbit coupling.", "The remaining notes are on the crystal's structure and ground state.", "The ground state's band edges weren't searched for again with spin–orbit coupling, so its gap with that may be too wide. The ground state's two gaps alone don't show whether spin–orbit coupling has inverted the bands.", "Without a U, the gap in r²SCAN+rVV10 of a compound with moments on an open d shell can be several times too narrow.", "With spin–orbit coupling a gap in r²SCAN+rVV10 is usually too narrow, unless the bands are inverted, so it needn't be nearer the real one than the gap without.", "r²SCAN+rVV10 can choose the wrong magnetic order, or give one to a crystal that really has none."], "caution": "Some of these results are doubtful; see the notes after them.", "structure": {"cell": {"a": 7.149, "b": 12.369, "c": 8.45, "beta": 106.6}, "sites": [["Tl", "4g", 0, 0.1679, 0], ["Mn", "2c", 0, 0, 0.5], ["Zr", "4h", 0, 0.331, 0.5], ["Te", "4i", 0.2661, 0, 0.2947], ["Te", "8j", 0.2387, 0.1643, 0.7079]], "relaxed_in": "r²SCAN+rVV10", "starting_structure": "a calculated one from the Alexandria database"}, "values": {"neel_temperature_K": null}, "ground_state": {"method": "r²SCAN+rVV10", "program": "dft", "energy_above_hull_meV_per_atom": 31, "magnetic_order": "antiferromagnetic"}, "notes_on_the_results": {"notes": ["The fit is too poor for any of the figures below to be given as a value. Such a misfit comes from couplings of more than two spins, from orbitals that are filled differently in different orders, or from longer couplings than could be fitted.", "They are fitted to E = −Σ J e·e over pairs of unit vectors, so a positive J favours parallel spins. There are 4 couplings, out to 9.4 Å, which take in those of longer bonds. Of the couplings, 2 are too small to tell from none, and taken as none. The fit misses the energies by 0.59 meV per spin, where those energies span 3.8 meV per spin. The spins are Mn 5.0 μB, by the orders' net moments.", "The chief couplings in meV, each with the first atom's number of such neighbours and how their spins lie: Mn–Mn −1.31 (2 at 7.15 Å, opposed), −0.31 (4 at 7.15 Å, half opposed).", "All of one atom's couplings add up to: Mn +2.61 meV. In such a sum each counts as positive where it favours this order. In the model, parallel spins lie 3.2 meV per spin above this order, with the structure held.", "Cooled in UppASD, the model ends in a spiral or canted state, 0.04 meV per spin below this order. That gain is 2.7% of the cooled state's energy. In that state the Mn–Mn pairs at 7.15 Å that are opposed in this order have a mean cosine of −0.59, and the Mn–Mn pairs at 7.15 Å that are parallel in this order have a mean cosine of 0.00. The gain is under twice what the fit misses its own energies by, so it doesn't show which state is really lower.", "In a classical Monte Carlo (UppASD) the cooled state orders at 1.4 K, against 10 K in mean field. That state isn't the collinear order that was calculated. In one direction its order has next to no stiffness, since its layers or chains are hardly coupled or since couplings cancel, and a lone layer or chain of such spins never quite orders. So the Monte Carlo's figure is only an estimate: the temperature at which the order spreads across the finite sample that was simulated, or across one of its layers. Whether and where the real crystal orders would depend on its anisotropy and on quantum fluctuations, which are left out. The Curie–Weiss temperature is −15 K for these classical spins."]}, "run_times": {"this_property": ["r²SCAN+rVV10 single point, 10 runs (22 atoms, spin-polarised): from 12 s to 56 s (both of those: 32 k-points) on 16 vCPUs, summing to 4.9 min.", "UppASD, classical Heisenberg Monte Carlo temperature scan with the model's ground state (2 spins and 6 couplings per cell, supercells of some thousands of spins): 25 s on 16 vCPUs (Intel Xeon).", "Together these used 85 vCPU-minutes."]}}